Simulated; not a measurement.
{"title": "Si in place of P, by its depth in H-covered GaP(001)-2×2", "sort": "surface segregation", "process": "epitaxy on GaP from the vapour, or its doping, pretreatment or contamination", "equation": "Si (deep) + P (shallow) → Si (shallow) + P (deep)", "surface": "H-covered GaP(001)-2×2: rows of P dimers. One atom of each dimer bears H.", "series": [{"series": "surface segregation, as its sublattice changes (dopant: Si; crystal: GaP; face: (001)-2×2; cover: H)", "what_changes": "its sublattice", "here": "anion sites"}, {"series": "surface segregation, as the dopant changes (its sublattice: anion sites; crystal: GaP; face: (001)-2×2; cover: H)", "what_changes": "the dopant", "here": "Si"}, {"series": "surface segregation, as the crystal changes (dopant: Si; its sublattice: anion sites; face: (001)-2×2; cover: H)", "what_changes": "the crystal", "here": "GaP"}], "method": {"slab": "The slab has 15 atomic layers, and was built at the bulk's r²SCAN+rVV10 lattice constants. Its lowest two layers are held, as is the underside's ending of H on three dangling bonds in four. The top's reconstruction and cover were chosen, and weren't tested against others. The dopant was relaxed from the lattice's sites, and from those with four neighbours in the lattice also with one bond stretched. No other form, such as an interstitial, was searched for. For this record DFT relaxed all but the 28 held atoms of the slab's 136 (Ga₅₆SiP₆₃H₁₆), in a periodic cell of 10.87 by 10.87 Å at 90° (1.18 nm²) that is 32.5 Å high.", "dft": "Plane-wave PAW DFT in our DFT code, with a cutoff of 510 eV (around which the plane waves fade out), a 2×2 mesh of k-points shifted from Γ by 0.5 and 0.5 of a step, Gaussian smearing of 0.02 eV and a dipole correction. Structures were converged on r²SCAN+rVV10's own forces, to 0.03 eV/Å unless a doubt says otherwise, by our optimiser, in which a learned potential only chooses the next point. Each energy is then a single point with a search for lower electronic states, magnetic ones included. The values in HSE06-D3(BJ), rev-vdW-DF2 and RPBE are such single points on r²SCAN+rVV10's structures, and not those methods' own minima or saddles. RPBE has no dispersion term, so can put a state that dispersion binds, as it does a large adsorbed molecule, far too high.", "search": "Each slab was relaxed by DFT from the built lattice, with no search for rebuilt forms, so a lower form may exist.", "warnings": "The optimiser's points go through the program's interface for dynamics, which can warn of a trajectory's energy whenever the search jumps to an unrelated structure. A real change of electronic state at a given structure shows against its single point, and is then listed as a doubt."}, "known_errors": ["This sort of step missed our check against measurements. Against 6 measured segregation enthalpies on Si(001) and Ge(001), r²SCAN+rVV10 was off by 0.29 eV on average (53% of their mean size), and too low in 4. On the same structures the error was 0.30 eV (53%) in HSE06-D3(BJ), 0.26 eV (47%) in rev-vdW-DF2, 0.28 eV (51%) in RPBE. Of 9 differences over 0.3 eV between those cases, r²SCAN+rVV10 had the right sign in 8, and was off by 0.39 eV (72%) on average. The references are all one laboratory's, from growth that may not have reached equilibrium, and no compound was checked.", "On our structures, mostly of non-metals, VASP's single points repeated 133 of r²SCAN+rVV10's barriers to 0.008 eV on average (1% of their mean size), and 159 reaction energies to 0.012 eV (1%). A finer k-mesh moved such values by under 0.01 eV on average (under 1%), and by 0.17 eV at most.", "Segregation energies can depend more on the k-mesh than that average, where the dopant gives a carrier. A dopant can also give its carrier to the surface's own states, and its energy then needn't have levelled off by the deep reference's layer.", "Energies are electronic ones, extrapolated to no smearing, with no zero-point, thermal or entropy terms and no spin–orbit coupling. They hold for this slab and coverage, and the slab's size wasn't varied for this case."], "values": [{"quantity": "segregation energy to the top atomic layer (a covered site)", "definition": "The neutral slab's energy with the Si atom there, less that with it in the ninth atomic layer, so it's negative where the shallower site is favoured. There is one Si atom to 118 Å² of the face, so neither state is the dilute bulk's. Where a layer has several such sites, the lowest counts. In a covered site the Si atom starts bonded to that site's H.", "eV": {"r²SCAN+rVV10": -0.98, "HSE06-D3(BJ)": -1.07, "rev-vdW-DF2": -0.91, "RPBE": -0.97}, "agreement": "The slab's 3 methods with dispersion agree on the sign, and span 0.16 eV, or 16% of r²SCAN+rVV10's value. RPBE, without dispersion, has the same sign as r²SCAN+rVV10."}, {"quantity": "segregation energy to the top atomic layer (a threefold site next to one anion)", "definition": "As for the value before, at this site.", "eV": {"r²SCAN+rVV10": -0.7, "HSE06-D3(BJ)": -1.06, "rev-vdW-DF2": -0.39, "RPBE": -0.39}, "agreement": "The slab's 3 methods with dispersion agree on the sign, and span 0.67 eV, or 96% of r²SCAN+rVV10's value. RPBE, without dispersion, has the same sign as r²SCAN+rVV10."}, {"quantity": "segregation energy to the third atomic layer", "definition": "As for the value before, at this site.", "eV": {"r²SCAN+rVV10": -0.53, "HSE06-D3(BJ)": -0.57, "rev-vdW-DF2": -0.5, "RPBE": -0.52}, "agreement": "The slab's 3 methods with dispersion agree on the sign, and span 0.07 eV, or 13% of r²SCAN+rVV10's value. RPBE, without dispersion, has the same sign as r²SCAN+rVV10."}, {"quantity": "segregation energy to the fifth atomic layer", "definition": "As for the value before, at this site.", "eV": {"r²SCAN+rVV10": -0.01, "HSE06-D3(BJ)": -0.01, "rev-vdW-DF2": -0.03, "RPBE": -0.04}, "agreement": "The slab's 3 methods with dispersion agree on the sign, and span 0.02 eV."}, {"quantity": "segregation energy to the seventh atomic layer", "definition": "As for the value before, at this site.", "eV": {"r²SCAN+rVV10": -0.07, "HSE06-D3(BJ)": -0.06, "rev-vdW-DF2": -0.07, "RPBE": -0.07}, "agreement": "The slab's 3 methods with dispersion agree on the sign, and span 0.01 eV. RPBE, without dispersion, has the same sign as r²SCAN+rVV10."}], "notes": ["HSE06-D3(BJ)'s values are less sure, since the program warned of the state “Si in the ninth atomic layer” (gap may close).", "In HSE06-D3(BJ) the total moment of 4 of the states doesn't fit the number of electrons, since levels are partly filled over the k-points. A state with a gap may lie lower in that method."], "states": {"about": "All of these are r²SCAN+rVV10's, unless a key names another method. An atom's number is its place in the cell, and a bonded neighbour is any atom within about 1.3 times the sum of the covalent radii, which at a saddle can be a mere contact. Bader's charges are left out where their basins were doubtful, and on a slab with covalent bonds between like atoms, where their signs can mislead. Löwdin's are on another scale, and are too positive by the electrons that their orbitals miss, as their mean shows. Atoms' moments are Hirshfeld's. A slab's gap and edges are those of the whole thin slab at its k-points, surface states and underside included, so they aren't the material's own. Those points omit Γ, so they can overstate even the slab's gap, and serve only to compare states. The dipole is the whole cell's, and is positive where its positive end is on top.", "each": [{"state": "Si in the top atomic layer (a covered site)", "formula": "Ga₅₆SiP₆₃H₁₆", "forms_relaxed_by_dft": 1, "bonded_neighbours_Å": {"Si4": "H135 1.49, P5 2.28, Ga12 2.47, Ga14 2.47"}, "loewdin_charges_e": {"Si4": 0.26, "mean of all atoms": 0.03}, "gap_eV": {"r²SCAN+rVV10": 0.0, "HSE06-D3(BJ)": 0.0}, "dipole_e_Å": -0.36, "positions_Å": "Si4 6.17 4.79 25.95; P5 4.56 6.40 26.11; Ga12 5.32 2.87 24.64; Ga14 8.08 5.63 24.64; H135 6.53 4.42 27.35"}, {"state": "Si in the top atomic layer (a threefold site next to one anion)", "formula": "Ga₅₆SiP₆₃H₁₆", "forms_relaxed_by_dft": 1, "bonded_neighbours_Å": {"Si5": "P4 2.32, Ga13 2.39, Ga16 2.39"}, "loewdin_charges_e": {"Si5": 0.09, "mean of all atoms": 0.03}, "moments_muB": {"cell": 1.0, "Si5": 0.65}, "gap_eV": {"r²SCAN+rVV10": 1.09, "HSE06-D3(BJ)": 1.49}, "band_edges_from_the_vacuum_eV": {"r²SCAN+rVV10": {"highest_filled": -4.95, "lowest_empty": -3.85}, "HSE06-D3(BJ)": {"highest_filled": -5.19, "lowest_empty": -3.7}}, "dipole_e_Å": -0.16, "positions_Å": "P4 6.31 4.65 25.74; Si5 4.67 6.29 25.91; Ga13 2.87 5.37 24.63; Ga16 5.59 8.08 24.63"}, {"state": "Si in the third atomic layer", "formula": "Ga₅₆SiP₆₃H₁₆", "forms_relaxed_by_dft": 4, "bonded_neighbours_Å": {"Si18": "Ga12 2.39, Ga10 2.39, Ga26 2.42, Ga28 2.42"}, "loewdin_charges_e": {"Si18": -0.03, "mean of all atoms": 0.03}, "gap_eV": {"r²SCAN+rVV10": 0.0, "HSE06-D3(BJ)": 0.0}, "dipole_e_Å": -0.26, "positions_Å": "Ga10 8.42 -0.02 24.65; Ga12 5.26 2.82 24.65; Si18 6.84 1.40 23.56; Ga26 5.52 0.06 22.03; Ga28 8.16 2.74 22.03"}, {"state": "Si in the fifth atomic layer", "formula": "Ga₅₆SiP₆₃H₁₆", "forms_relaxed_by_dft": 4, "bonded_neighbours_Å": {"Si37": "Ga30 2.33, Ga31 2.37, Ga45 2.38, Ga48 2.38"}, "loewdin_charges_e": {"Si37": -0.04, "mean of all atoms": 0.03}, "gap_eV": {"r²SCAN+rVV10": 0.0, "HSE06-D3(BJ)": 0.0}, "dipole_e_Å": -0.32, "positions_Å": "Ga30 5.49 5.46 21.72; Ga31 2.76 8.20 22.06; Si37 4.06 6.89 20.57; Ga45 2.73 5.53 19.15; Ga48 5.43 8.22 19.15"}, {"state": "Si in the seventh atomic layer", "formula": "Ga₅₆SiP₆₃H₁₆", "forms_relaxed_by_dft": 4, "bonded_neighbours_Å": {"Si51": "Ga45 2.35, Ga44 2.35, Ga62 2.38, Ga59 2.39"}, "loewdin_charges_e": {"Si51": -0.04, "mean of all atoms": 0.03}, "gap_eV": {"r²SCAN+rVV10": 0.0, "HSE06-D3(BJ)": 0.0}, "dipole_e_Å": -0.32, "positions_Å": "Ga44 5.51 2.71 19.18; Ga45 2.72 5.51 19.18; Si51 4.12 4.12 17.90; Ga59 2.77 2.77 16.47; Ga62 5.46 5.46 16.47"}, {"state": "Si in the ninth atomic layer", "formula": "Ga₅₆SiP₆₃H₁₆", "forms_relaxed_by_dft": 4, "bonded_neighbours_Å": {"Si68": "Ga78 2.36, Ga60 2.36, Ga62 2.36, Ga76 2.36"}, "loewdin_charges_e": {"Si68": -0.04, "mean of all atoms": 0.03}, "moments_muB": {"cell": 0.85}, "gap_eV": {"r²SCAN+rVV10": 0.03, "HSE06-D3(BJ)": 0.13}, "band_edges_from_the_vacuum_eV": {"HSE06-D3(BJ)": {"highest_filled": -5.38, "lowest_empty": -5.24}}, "dipole_e_Å": -0.3, "positions_Å": "Ga60 8.19 2.75 16.44; Ga62 5.47 5.46 16.51; Si68 6.82 4.13 15.10; Ga76 5.47 2.75 13.73; Ga78 8.17 5.48 13.73"}]}, "run_times": ["r²SCAN+rVV10 relaxation in our DFT code, with the learned potential PET-MAD choosing the steps, 18 runs (136 atoms): 509 to 3,012 s each on 16 vCPUs (AMD EPYC, Intel Xeon).", "r²SCAN+rVV10 single point in our DFT code, with a search for lower electronic states, 18 runs (136 atoms): 212 to 1,008 s each on 16 vCPUs (AMD EPYC, Intel Xeon, Intel Xeon Platinum 8488C).", "rev-vdW-DF2 single point in our DFT code, with a search for lower electronic states, 6 runs (136 atoms): 122 to 783 s each on 16 vCPUs (AMD EPYC, Intel Xeon).", "RPBE single point in our DFT code, with a search for lower electronic states, 6 runs (136 atoms): 160 to 315 s each on 16 vCPUs (AMD EPYC, Intel Xeon).", "HSE06-D3(BJ) single point in our DFT code, with a search for lower electronic states, 6 runs (136 atoms): 28 to 38 s each on one H100."]}